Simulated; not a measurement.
{"formula": "MgAg4Al2", "space_group": "I4/mmm", "property": "Bader charges", "method": {"name": "r²SCAN, with Bader's analysis of the density", "program": "our DFT code", "known_error": "In our tests on over 100 crystals, our DFT code's and VASP's mean charges of an element differed by 0.01 e in the median, and by about 0.3 e at most, in perchlorates, where our DFT code's match a calculation with all the electrons."}, "notes": ["A Bader charge is not an oxidation state: in a salt it's usually smaller, and in an alloy it also counts how the atoms share the space.", "Our own script averages the atoms' charges, and gives any maximum of the density on a bond between two like atoms of a non-metal or metalloid to those atoms.", "Electrons between the atoms, as in an electride, count as an atom's unless the density has a maximum there."], "structure": {"cell": {"a": 6.573, "c": 5.835}, "sites": [["Mg", "2a", 0, 0, 0], ["Ag", "8f", 0.25, 0.25, 0.25], ["Al", "4c", 0, 0.5, 0]], "relaxed_in": "r²SCAN", "starting_structure": "a calculated one from the Alexandria database"}, "values": {"mean_charges_e": {"Mg": 1.56, "Ag": -0.94, "Al": 1.11}, "mean_basin_volumes_Å3": {"Mg": 6.1, "Ag": 24.4, "Al": 11.1}}, "ground_state": {"method": "r²SCAN", "program": "our DFT code", "energy_above_hull_meV_per_atom": 95, "magnetic_order": "none"}, "run_times": {"this_property": ["Our DFT code, r²SCAN single point with Bader charges (7 atoms, 9×9×9 k-mesh): 20 s on 4 vCPUs (Intel Xeon)."]}}